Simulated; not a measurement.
{"formula": "KSr3(CO3)4", "space_group": "R32", "property": "Bader charges", "method": {"name": "r²SCAN, with Bader's analysis of the density", "program": "our DFT code", "known_error": "In our tests on over 100 crystals, our DFT code's and VASP's mean charges of an element differed by 0.01 e in the median, and by about 0.3 e at most, in perchlorates, where our DFT code's match a calculation with all the electrons."}, "notes": ["Sites are numbered by element in the order of the structure's list, and are given only where an element's atoms differ by 0.05 e or more.", "A Bader charge is not an oxidation state: in a salt it's usually smaller, and in an alloy it also counts how the atoms share the space.", "Our own script averages the atoms' charges, and gives any maximum of the density on a bond between two like atoms of a non-metal or metalloid to those atoms.", "Electrons between the atoms, as in an electride, count as an atom's unless the density has a maximum there.", "The remaining notes are on the crystal's structure and ground state.", "Without a U, r²SCAN can turn an insulating oxide or halide with moments into a metal.", "r²SCAN can give a metal moments that are too large, or that the real one lacks, and can choose the wrong order."], "caution": "The crystal's structure or ground state is in some doubt; see the notes after the results.", "values": {"mean_charges_e": {"K": 0.89, "Sr": 1.71, "C": 2.39, "O": -1.3}, "charges_of_unlike_sites_e": {"O1": -1.3, "O2": -1.34, "O3": -1.27}, "mean_basin_volumes_Å3": {"K": 20.4, "Sr": 17.9, "C": 3.5, "O": 18.3}}, "structure": {"cell": {"a": 10.604, "c": 9.478}, "sites": [["K", "3a", 0, 0, 0], ["Sr", "9d", 0.5259, 0, 0], ["C", "3b", 0, 0, 0.5], ["C", "9e", 0.4762, 0, 0.5], ["O", "9e", 0.5976, 0, 0.5], ["O", "9e", 0.8786, 0, 0.5], ["O", "18f", 0.0238, 0.2138, 0.816]], "relaxed_in": "r²SCAN", "starting_structure": "a calculated one from the Alexandria database"}, "ground_state": {"method": "r²SCAN", "program": "our DFT code", "energy_above_hull_meV_per_atom": 83, "magnetic_order": "ferromagnetic", "kind_of_order_is_decided_in_this_method": false}, "notes_on_the_results": {"notes": ["The remaining notes are on the crystal's structure and ground state.", "The magnetic order is undecided, since a rougher run with opposed spins, which are slight within the atomic spheres, ended near or below parallel spins and wasn't followed up.", "The ground state's Fermi level lies less than 0.1 eV below a gap of about 5.1 eV, with 1 hole between them for every 20 atoms. A functional without exact exchange, or a high symmetry, can spread out a carrier that the real crystal traps."]}, "run_times": {"this_property": ["Our DFT code, r²SCAN single point with Bader charges (20 atoms, 7×7×7 k-mesh, spin-polarised): 96 s on 16 vCPUs (Intel Xeon)."]}}